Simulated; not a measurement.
{"formula": "SnTe", "space_group": "Fm-3m", "property": "the gap and the moments in HISS, a hybrid with two range separations", "method": {"name": "a middle-range hybrid, starting from the crystal as relaxed in r²SCAN+rVV10", "program": "dft", "run_in": "HISS", "in_general": "HISS has exact exchange only at middle range (Lucero et al., 2012). Spin–orbit coupling and zero-point motion are left out. Allowing for those, in our tests it usually beat HSE06 in main-group semiconductors above 1.5 eV (tetrahedral ones mostly within 0.3), copper and silver halides, and wide-gap ionic crystals, though there it stays too narrow. Narrower gaps were too wide, and transition-metal oxides' by up to 3 eV. The DFT code gives the levels and the moments, and our own scripts find the band edges among them.", "caveats": ["Spin–orbit coupling, which is left out, may narrow or close this gap. In our tests on 257 tellurides, pooled over methods from PBE and r²SCAN to hybrids and G₀W₀, it took 0.2 eV off the gap in the median, and up to 0.6.", "The authors of HISS fitted its three parameters partly to the band gaps of a small set of solids, and this crystal may have been among them."]}, "notes": ["The DFT code calculated the crystal as relaxed in r²SCAN+rVV10, with no atom moved, in HISS, which has exact exchange only at middle range, on PBE: at most 36%, where two electrons are 0.8 Å apart, and none where they meet or are far apart."], "values": {"band_gap_by_HISS_in_eV": 0.26, "excess_of_the_least_direct_gap_over_the_band_gap_by_HISS_in_eV": 0}, "structure": {"cell": {"a": 6.33}, "sites": [["Sn", "4a", 0, 0, 0], ["Te", "4b", 0.5, 0.5, 0.5]], "relaxed_in": "r²SCAN+rVV10", "starting_structure": "a measured one from the Crystallography Open Database"}, "notes_on_the_results": {"notes": ["Band gap (HISS): 0.26 eV, direct, at L. Spin–orbit coupling, which is left out, may narrow or close this gap. In our tests on 257 tellurides, pooled over methods from PBE and r²SCAN to hybrids and G₀W₀, it took 0.2 eV off the gap in the median, and up to 0.6.", "Band gap (r²SCAN+rVV10): none, or under 0.05 eV, as the valence and conduction bands touch or nearly do. The density of states at the Fermi level, averaged over about 0.1 eV, is under 0.02 per eV per atom."]}, "run_times": {"this_calculation": ["HISS single point with band energies, 4 runs (2 atoms, 6×6×6 k-mesh): from 9 s (bands at 1 k-point) to 12 s (bands at 3 k-points) on 16 vCPUs (Intel Xeon), summing to 45 s."]}}